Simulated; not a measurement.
{"formula": "Na2LiCuTe2", "space_group": "Ibam", "property": "refractive index and optical absorption", "method": {"name": "r²SCAN by independent particles, moved to HSE06's gap, without excitons, local fields, phonons or spin–orbit coupling", "program": "dft", "known_error": "In our tests on 54 crystals with direct gaps over 1.2 eV, it missed the refractive index measured below the gap by 3% on average, while Abbe numbers were about a quarter too high, and absorption near the edge was often only half the measured."}, "notes": ["If p, d or f levels of Te form a band edge, spin–orbit coupling mixes them, which can shrink the spread between polarisations.", "The onsets share the error of HSE06's gap. In our tests on 80 compounds of Cu or Ag, HSE06 missed the measured gap by 0.35 eV on average, and was usually too narrow.", "The remaining notes are on the crystal's structure and ground state.", "r²SCAN puts Cu's and Ag's filled d levels too high, so such a compound's gap is typically 0.6 to 1.1 eV too narrow, and can close.", "With spin–orbit coupling a gap in r²SCAN is usually too narrow, so it needn't be nearer the real one than the gap without."], "caution": "Some of these results are doubtful; see the notes after them.", "values": {"refractive_index_at_long_wavelengths": 2.44, "electronic_permittivity": 5.95, "refractive_index_at_589_nm": 2.67, "refractive_index_at_589_nm_by_polarisation": {"along a": 2.66, "along b": 2.64, "along c": 2.71}, "birefringence_at_long_wavelengths": 0.038, "birefringence_at_589_nm": 0.073, "abbe_number": null, "onset_of_direct_absorption_at_1_per_μm_eV": 2.44, "onset_above_band_gap_eV": 0.13, "onset_of_direct_absorption_at_10_per_μm_eV": 3.14, "direct_absorption_at_589_nm_per_μm": 0, "efficiency_of_an_ideal_solar_cell_0.5_μm_thick_by_direct_absorption_percent": 13.1}, "structure": {"cell": {"a": 6.279, "b": 14.357, "c": 6.269}, "sites": [["Na", "8j", 0.2438, 0.3328, 0], ["Li", "4a", 0, 0, 0.25], ["Cu", "4b", 0.5, 0, 0.25], ["Te", "8j", 0.2432, 0.6114, 0]], "relaxed_in": "r²SCAN", "starting_structure": "a calculated one from the Alexandria database"}, "ground_state": {"method": "r²SCAN", "program": "dft", "energy_above_hull_meV_per_atom": 20, "magnetic_order": "none"}, "notes_on_the_results": {"notes": ["Every transition is moved up by 0.40 eV, which makes the least direct gap 2.31 eV, as in HSE06. That is also its band gap.", "The transition across r²SCAN's least direct gap, at Γ, is allowed: its Kane energy 2|p|²/m is 2.13 eV, as a mean over polarisations (0.00 along a, 0.00 along b and 6.4 along c). Another strong transition lies only 0.10 eV higher, and isn't counted.", "Some polarisation reaches 1 per μm at 2.35 eV, and at 2.60 eV all of them do, a spread of 0.25 eV. By axis, it is first reached at 2.44 eV along a, 2.60 eV along b and 2.35 eV along c.", "Up to 9 eV, the mean ε₂, smoothed by 0.1 eV, has peaks of 7.4 at 4.5 eV and 12 at 5.8 eV.", "The mean index rises by 0.2475 from 656 to 486 nm, for an Abbe number of 6.8, which doesn't count, since the crystal absorbs at or near those wavelengths.", "Sunlight (AM1.5G) offers 8.8 mA/cm² above the band gap of 2.31 eV, of which a film 500 nm thick on a mirror, with no reflection at its front, absorbs 7.1. With only the radiative loss of a perfect absorber with that gap, a film's efficiency would be 13.1%.", "Spin–orbit coupling, which is left out, narrows the least direct gap by 0.21 eV, and may move the onsets by as much. The absorption at 589 nm could then be much stronger."]}, "run_times": {"this_property": ["HSE06 single point with band energies (12 atoms, 32 k-points, bands at 3 k-points): 19 s on 16 vCPUs (Intel Xeon).", "r²SCAN single point with independent-particle optics (12 atoms, 64 k-points, 125 bands, k·p interpolation between the k-points): 1.8 min on 4 vCPUs (Intel Xeon).", "r²SCAN single point with independent-particle optics (12 atoms, 64 k-points, 1 k-point for the optics, 21 empty bands): 23 s on 4 vCPUs (Intel Xeon).", "Together these used 14 vCPU-minutes."]}}